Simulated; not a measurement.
{"formula": "Ba2Cu6P5", "space_group": "I4/mmm", "property": "plasma frequency and Fermi velocity", "method": {"name": "r²SCAN", "program": "The DFT code and BoltzTraP2 26.3.1", "known_error": "In our tests on 28 metals, its plasma frequencies missed the measured ones by 13% in the median and were mostly too high, most of all in the magnets Fe and FeSn, at 1.7 and 2.6 times the measured."}, "notes": ["BoltzTraP2 interpolated the bands from 245 irreducible k-points. The sums over the Fermi surface are at 300 K, without spin–orbit coupling. The plasma frequency is Drude's, unscreened. All electrons are taken to have one mean free path λ, which isn't calculated. Correlations that make electrons heavier are left out."], "structure": {"cell": {"a": 3.96, "c": 29.803}, "sites": [["Ba", "4e", 0, 0, 0.1475], ["Cu", "4d", 0, 0.5, 0.25], ["Cu", "8g", 0, 0.5, 0.0453], ["P", "2a", 0, 0, 0], ["P", "4e", 0, 0, 0.2913], ["P", "4e", 0, 0, 0.4148]], "relaxed_in": "r²SCAN", "starting_structure": "a calculated one, made by putting other elements into a structure from the Materials Project or the Crystallography Open Database and relaxing it with the learned potential PET-OMat"}, "values": {"plasma_frequency_eV": 4.12, "rms_fermi_velocity_1e5_m_per_s": 5.14, "resistivity_times_mean_free_path_1e-16_ohm_m2": 15.6, "lowest_plasma_frequency_eV": 2.2, "highest_plasma_frequency_eV": 4.8, "resistivity_times_mean_free_path_along_best_axis_1e-16_ohm_m2": 11.7, "resistivity_times_mean_free_path_along_worst_axis_1e-16_ohm_m2": 44.9}, "ground_state": {"method": "r²SCAN", "program": "dft", "energy_above_hull_meV_per_atom": 30, "magnetic_order": "none"}, "notes_on_the_results": {"notes": ["The plasma frequency is 4.80 eV in the ab plane and 2.20 along c, with a root mean square of 4.12. On their own k-mesh, these sums have 0.44 states per eV and atom at the Fermi level.", "The resistivity times λ is 11.7 × 10⁻¹⁶ Ω m² in the ab plane and 44.9 along c, with a harmonic mean of 15.6."]}, "run_times": {"this_property": ["r²SCAN single point with band energies (13 atoms, 200 k-points, bands at 45 k-points): 26 s on 4 vCPUs (AMD EPYC).", "r²SCAN single point with band energies, 4 runs (13 atoms, 200 k-points): from 17 s (bands at 119 k-points) to 25 s (bands at 320 k-points) on 16 vCPUs (AMD EPYC), summing to 87 s.", "BoltzTraP2, band interpolation and Boltzmann transport, 3 runs (13 atoms, 9 bands): from 3 s (45 irreducible k-points) to 4 s (245 irreducible k-points) on 4 vCPUs (AMD EPYC), summing to 10 s.", "Together these used 26 vCPU-minutes."]}}